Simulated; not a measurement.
{"formula": "LuCuS2", "space_group": "Pnma", "property": "band gap", "method": {"name": "HSE06, without phonons or spin–orbit coupling, but for the values that name the coupling", "program": "dft", "known_error": "In our tests on 80 compounds of Cu or Ag, HSE06 missed the measured gap by 0.35 eV on average, and was usually too narrow."}, "notes": ["HSE06's band edges were sought on its k-mesh, at points where the ground state's bands lie at or near their edges, and where its own levels pointed to a narrower gap. So a place that symmetry doesn't fix is usually taken from those bands, and is only rough.", "Coordinates of k are in the reciprocal axes of the conventional cell."], "values": {"band_gap_eV": 2.71, "gap_type": "indirect", "valence_top_at": "Γ", "conduction_bottom_at": "near k = (0, 0, 0.3)", "least_direct_gap_eV": 2.78, "least_direct_gap_at": "Γ", "band_gap_with_spin_orbit_eV": 2.7}, "structure": {"cell": {"a": 13.124, "b": 3.876, "c": 6.193}, "sites": [["Lu", "4c", 0.1342, 0.25, 0.0009], ["Cu", "4c", 0.4539, 0.25, 0.883], ["S", "4c", 0.2937, 0.25, 0.7375], ["S", "4c", 0.4599, 0.25, 0.2593]], "relaxed_in": "r²SCAN", "starting_structure": "a calculated one from the Materials Project"}, "ground_state": {"method": "r²SCAN", "program": "dft", "energy_above_hull_meV_per_atom": 0, "band_gap_eV": 1.93, "magnetic_order": "none"}, "notes_on_the_results": {"notes": ["The gap with spin–orbit coupling is HSE06's, less the 0.01 eV that the coupling takes from the gap in r²SCAN on this structure.", "The remaining notes are on the crystal's structure and ground state.", "The crystal's relaxation began in space group P2_12_12_1 with 16 atoms in the primitive cell, and ended within 0.03 Å of the higher symmetry of space group Pnma."]}, "run_times": {"this_property": ["HSE06 single point with band energies (16 atoms, 30 k-points, bands at 6 k-points): 42 s on 16 vCPUs (AMD EPYC).", "r²SCAN+SOC single point with band energies (16 atoms, 30 k-points, with a search for the band edges over many further k-points): 40 s on 16 vCPUs (AMD EPYC).", "Together these used 22 vCPU-minutes.", "Of these, the runs added for a study of the band edges with spin–orbit coupling (methods run: r²SCAN+SOC) used 11 vCPU-minutes.", "A calculation may also rest on runs that weren't added for it."]}}